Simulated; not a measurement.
{"formula": "NbVNi", "space_group": "Amm2", "property": "electric field gradients and quadrupole couplings", "method": {"name": "r²SCAN", "program": "our DFT code", "known_error": "In our tests on 74 crystals, 83 quadrupole couplings of various elements lay typically 10% from the measured ones, and within 25% four times in five, though small ones can be far off."}, "notes": ["The gradients are for atoms at rest. Vzz is the tensor's principal value of largest size. A coupling is the size of eQVzz/h, for the isotope's tabulated quadrupole moment Q (Stone, IAEA, INDC(NDS)-0833, 2021). A site's number counts its element's sites in the structure's order."], "caution": "Some of these results are doubtful; see the notes after them.", "structure": {"cell": {"a": 8.052, "b": 4.884, "c": 8.445}, "sites": [["Nb", "4c", 0.1957, 0, 0], ["Nb", "4c", 0.3162, 0, 0.3342], ["V", "2a", 0, 0, 0.4874], ["V", "2b", 0.5, 0, 0.814], ["V", "4d", 0, 0.2464, 0.2457], ["Ni", "4c", 0.2554, 0, 0.6589], ["Ni", "4e", 0.5, 0.2451, 0.0632]], "relaxed_in": "r²SCAN", "starting_structure": "a calculated one from the Materials Project"}, "values": {"sites": {"Nb1": {"Vzz_1e21_V_per_m2": -1.28, "asymmetry": 0.08, "Vzz_axis": "at 26° to its shortest bond (to Ni)", "isotope": "93Nb", "quadrupole_coupling_size_MHz": 9.87, "highest_NQR_line_MHz": 1.64}, "Nb2": {"Vzz_1e21_V_per_m2": -3.39, "asymmetry": 0.24, "Vzz_axis": "at 29° to its shortest bond (to Ni)", "isotope": "93Nb", "quadrupole_coupling_size_MHz": 26.2, "highest_NQR_line_MHz": 4.35}, "V1": {"Vzz_1e21_V_per_m2": -3.4, "asymmetry": 0.61, "isotope": "51V", "quadrupole_coupling_size_MHz": 4.28, "highest_NQR_line_MHz": 0.881}, "V2": {"Vzz_1e21_V_per_m2": -2.08, "asymmetry": 0.25, "isotope": "51V", "quadrupole_coupling_size_MHz": 2.62, "highest_NQR_line_MHz": 0.557}, "V3": {"Vzz_1e21_V_per_m2": 2.87, "asymmetry": 0.81, "isotope": "51V", "quadrupole_coupling_size_MHz": 3.6, "highest_NQR_line_MHz": 0.718}, "Ni1": {"Vzz_1e21_V_per_m2": 2.72, "asymmetry": 0.19, "isotope": "61Ni", "quadrupole_coupling_size_MHz": 10.7, "highest_NQR_line_MHz": 5.36}, "Ni2": {"Vzz_1e21_V_per_m2": 4.28, "asymmetry": 0.39, "isotope": "61Ni", "quadrupole_coupling_size_MHz": 16.8, "highest_NQR_line_MHz": 8.59}}}, "ground_state": {"method": "r²SCAN", "program": "our DFT code", "energy_above_hull_meV_per_atom": 13, "magnetic_order": "none"}, "notes_on_the_results": {"notes": ["By Löwdin's projections, Nb1's d orbitals hold 4.41 electrons, and dxy + dx²−y² − (dxz + dyz)/2 − dz² is 0.00, with z along the axis of Vzz; Nb2's d orbitals hold 4.44 electrons, and dxy + dx²−y² − (dxz + dyz)/2 − dz² is −0.02, with z along the axis of Vzz. These counts move charge from anions to cations, so they compare only between sites with like neighbours, and to about 0.03 electron. A positive imbalance makes Vzz more positive, but uneven p orbitals, which aren't counted, often outweigh it.", "The gradient at Ni1 and Ni2 is less sure than the known error says. In our repeats of gradients over 0.3 × 10²¹ V/m² that passed our other checks, our DFT code's and VASP's sizes differed by over a quarter at 17 of 48 sites of Ni and 12 of 44 of Ir, against 4% of all others.", "At V1, V2, V3, Ni1 and Ni2, a coarser mesh of k-points may change the gradient by up to a quarter, or by 0.04 × 10²¹ V/m² where it is small.", "Where the asymmetry is near 1, Vzz's sign and axis say little.", "The remaining notes are on the crystal's structure and ground state.", "The crystal lies 13 meV per atom above another structure of this formula, one from our own calculations in space group Ama2."]}, "run_times": {"this_property": ["Our DFT code, r²SCAN single point with electric field gradients, 2 runs (12 atoms): 28 s (600 k-points) and 44 s (1,152 k-points) on 16 vCPUs (AMD EPYC).", "Our DFT code, r²SCAN single point (12 atoms, 600 k-points): 34 s on 16 vCPUs (AMD EPYC).", "Together these used 28 vCPU-minutes."]}}